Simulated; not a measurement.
{"formula": "C17H17BrO4", "space_group": "P-1", "property": "refractive index and optical absorption", "method": {"name": "r²SCAN+rVV10 by independent particles, moved to HSE06's gap, without excitons, local fields, phonons or spin–orbit coupling", "program": "dft", "known_error": "In our tests on three crystals of molecules or rare-gas atoms the refractive index was 6 to 9% too high, partly because their relaxed cells are denser than the measured ones."}, "notes": ["Local fields, which are strong in a molecule or a molecular ion, would lower the index most along its bonds, and can halve the birefringence, though they hardly changed a carbonate's.", "The onsets rest on HSE06's gap, which is too narrow in such crystals, and leave out excitons, which lower a real edge and so take back much of that error, or reverse it. In our two tests, that gap lay 0.3 and 0.4 eV above the measured edge of absorption.", "Coordinates of k are in the reciprocal axes of the conventional cell.", "The remaining notes are on the crystal's structure and ground state.", "In a crystal of molecules, the gap in r²SCAN+rVV10 was typically 35 to 45% narrower than by G₀W₀ in our tests."], "structure": {"cell": {"a": 6.042, "b": 9.209, "c": 14.539, "alpha": 78.69, "beta": 78.49, "gamma": 82.18}, "sites": [["C", "2i", 0.0358, 0.017, 0.3599], ["C", "2i", 0.0725, 0.4414, 0.1685], ["C", "2i", 0.0647, 0.769, 0.4523], ["C", "2i", 0.0685, 0.9834, 0.2586], ["C", "2i", 0.0814, 0.5082, 0.2451], ["C", "2i", 0.1036, 0.4118, 0.6], ["C", "2i", 0.105, 0.4865, 0.6809], ["C", "2i", 0.116, 0.0968, 0.8636], ["C", "2i", 0.1268, 0.6168, 0.8334], ["C", "2i", 0.1521, 0.0451, 0.7672], ["C", "2i", 0.2609, 0.0447, 0.3807], ["C", "2i", 0.3052, 0.784, 0.454], ["C", "2i", 0.3002, 0.5509, 0.6827], ["C", "2i", 0.3123, 0.6162, 0.7596], ["C", "2i", 0.3371, 0.0965, 0.8949], ["C", "2i", 0.3923, 0.9147, 0.4259], ["C", "2i", 0.4253, 0.2167, 0.9035], ["H", "2i", 0.0213, 0.2869, 0.4791], ["H", "2i", 0.008, 0.0222, 0.9166], ["H", "2i", 0.0256, 0.2087, 0.8581], ["H", "2i", 0.0843, 0.8837, 0.6337], ["H", "2i", 0.1381, 0.0796, 0.2097], ["H", "2i", 0.1962, 0.8882, 0.2509], ["H", "2i", 0.2157, 0.4365, 0.1107], ["H", "2i", 0.2332, 0.5567, 0.2475], ["H", "2i", 0.2342, 0.1302, 0.7127], ["H", "2i", 0.2707, 0.9438, 0.7677], ["H", "2i", 0.3355, 0.3271, 0.8904], ["H", "2i", 0.405, 0.6836, 0.481], ["H", "2i", 0.4444, 0.5472, 0.625], ["H", "2i", 0.4333, -0.0121, 0.9087], ["H", "2i", 0.4102, 0.7918, 0.0756], ["H", "2i", 0.4633, 0.6659, 0.7612], ["H", "2i", 0.4357, 0.0736, 0.5677], ["O", "2i", 0.0675, 0.6755, 0.3821], ["O", "2i", 0.0677, 0.0976, 0.5687], ["O", "2i", 0.2413, 0.4252, 0.5264], ["O", "2i", 0.3331, 0.1663, 0.3534], ["Br", "2i", 0.1499, 0.6947, 0.9421]], "relaxed_in": "r²SCAN+rVV10", "starting_structure": "a measured one from the Crystallography Open Database"}, "values": {"refractive_index_at_long_wavelengths": 1.7, "electronic_permittivity": 2.88, "refractive_index_at_589_nm": 1.73, "refractive_index_at_589_nm_by_polarisation": {"at 47° from a": 1.59, "at 42° from c": 1.73, "at 34° from b": 1.86}, "birefringence_at_long_wavelengths": 0.241, "birefringence_at_589_nm": 0.272, "abbe_number": 28, "onset_of_direct_absorption_at_1_per_μm_eV": 4.56, "onset_above_band_gap_eV": 0.35, "onset_of_direct_absorption_at_10_per_μm_eV": 5.02, "direct_absorption_at_589_nm_per_μm": 0, "efficiency_of_an_ideal_solar_cell_0.5_μm_thick_by_direct_absorption_percent": 0.0}, "ground_state": {"method": "r²SCAN+rVV10", "program": "dft", "energy_above_hull_meV_per_atom": 238, "magnetic_order": "none"}, "notes_on_the_results": {"notes": ["Every transition is moved up by 1.22 eV, which makes the least direct gap 4.24 eV, as in HSE06. That is also its band gap, to within 0.02 eV.", "The transition across r²SCAN+rVV10's least direct gap, at the zone-boundary point k = (0.5, 0, 0.5), is weak: its Kane energy 2|p|²/m is 0.02 eV, as a mean over polarisations. That is summed over the 2 transitions within about 0.03 eV of the lowest. The first transition at that point whose mean Kane energy is 1 eV or more lies 0.93 eV higher.", "Direct absorption that is under 1 per μm, but can still matter in a thick piece, begins at the least direct gap of 4.24 eV.", "Some polarisation reaches 1 per μm at 4.25 eV, and each has done so by 4.56 eV. But they don't all reach it at once until 5.05 eV.", "Up to 11 eV, the mean ε₂, smoothed by 0.1 eV, has peaks of 4.8 at 5.3 eV, 2.8 at 6.7 eV, 1.4 at 8.3 eV and 2.4 at 9.6 eV."]}, "run_times": {"this_property": ["HSE06 single point with band energies (78 atoms, 8 k-points, bands at 5 k-points): 45 s on 32 vCPUs (Intel Xeon).", "r²SCAN+rVV10 single point with independent-particle optics (78 atoms, 24 k-points, 12-point k-mesh for the optics, 303 bands, k·p interpolation between the k-points): 70 s on 16 vCPUs (Intel Xeon).", "r²SCAN+rVV10 single point with independent-particle optics (78 atoms, 24 k-points, 1 k-point for the optics, 109 empty bands): 39 s on 16 vCPUs (Intel Xeon).", "Together these used 53 vCPU-minutes."]}}